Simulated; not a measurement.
{"formula": "Ti5Rh3", "space_group": "Im-3m", "property": "orbital make-up of the electronic states", "method": {"name": "r²SCAN, with Löwdin's projections of the states", "program": "our DFT code", "known_error": "In our tests on 61 crystals, our DFT code and VASP agreed within 0.05 eV on a centre and 1 point on a share nine times in ten, but another choice of orbitals often changes a share by 10 to 60% of itself, and typically moves a centre by 0.1 eV, or by 0.3 for an early metal's d and 0.7 for a metal's p."}, "notes": ["Our DFT code projects the states on free atoms' orbitals, made orthogonal by Löwdin's method, and our own script averages over energy, so counts and shares are approximate.", "A shell's centre is the mean energy of the middle 80% of its filled states, over all its element's atoms, and its marks are the means around their 10% and 90% points. Its count includes its share of the bonds, so a formally empty shell has one too.", "Energies are from the Fermi level, and states are counted down to −12 eV, or −17 for Ti 3d. A shell may have gaps between its marks, so its centre is a mean and needn't be a level. Weight in a distant band can pull a mark far out, and the centre too.", "Densities of states are of both spins, and are converged to about 5%, except beside narrow peaks and in dips. Those at the Fermi level are averaged over about 0.1 eV, so beside a steep edge they take in its tail.", "The rest of the states lies in shells that aren't named, such as most elements' outer s, or in no orbital, as between the atoms. Most metals' empty p shells aren't projected on, so their neighbours' counts and shares take in part of that weight.", "The remaining notes are on the crystal's structure and ground state.", "r²SCAN can give a metal moments that are too large, or that the real one lacks, and can choose the wrong order."], "caution": "The crystal's structure or ground state is in some doubt; see the notes after the results.", "structure": {"cell": {"a": 6.208}, "sites": [["Ti", "2a", 0, 0, 0], ["Ti", "8c", 0.25, 0.25, 0.25], ["Rh", "6b", 0, 0.5, 0.5]], "relaxed_in": "r²SCAN", "starting_structure": "a calculated one, made by putting other elements into a structure from the Materials Project or the Crystallography Open Database and relaxing it with the learned potential PET-OMat"}, "values": {"filled_shells": {"Ti 3d": {"electrons_per_atom": 2.9, "centre_eV": -1.95, "lower_mark_eV": -4.3, "upper_mark_eV": -0.2}, "Rh 4d": {"electrons_per_atom": 8.3, "centre_eV": -3.52, "lower_mark_eV": -4.7, "upper_mark_eV": -2.1}}, "states_at_the_fermi_level_per_eV_per_atom": 1.18, "mean_states_per_eV_per_atom_in_ranges_from_the_fermi_level": {"−1.5 to 0 eV": 0.81, "−0.3 to 0 eV": 0.91, "0 to 0.3 eV": 0.97, "0 to 1.5 eV": 1.41}, "shares_at_the_fermi_level_percent": {"Ti 3d": 67, "Rh 4d": 19, "the rest": 13}, "states_at_the_fermi_level_per_eV_per_atom_of_its_element": {"Ti 3d": 1.28, "Rh 4d": 0.61}}, "ground_state": {"method": "r²SCAN", "program": "our DFT code", "energy_above_hull_meV_per_atom": 62, "magnetic_order": "antiferromagnetic"}, "notes_on_the_results": {"notes": ["Within 1.5 eV of the Fermi level the density of states, per eV and atom and averaged over about 0.1 eV, is highest (2.15) at +0.80 eV. Within 1.5 eV of the Fermi level it is lowest (0.58) at −0.90 eV.", "The remaining notes are on the crystal's structure and ground state.", "Another structure of this formula, one from Alexandria in space group P4/mmm, lies 50 meV per atom below the crystal."]}, "run_times": {"this_property": ["Our DFT code, r²SCAN single point with density of states (16 atoms, 6×6×6 k-mesh, 11×11×11 k-mesh for the density of states, spin-polarised): 21 s on 16 vCPUs (AMD EPYC)."]}}